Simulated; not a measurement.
{"fragment": "CH3N(CH2)CH3", "formula": "C3H8N", "face": "IrAl(110)", "about": "Part of a network of reactions for the thermal atomic layer deposition of IrAl on itself. The slab was cut from the crystal at rev-vdW-DF2's lattice (a = 3.006 Å), and is 6.5 Å thick, with its lowest 50% of atoms held and Al and Ir outermost. In rev-vdW-DF2 it had the lowest surface energy, by only 1 to 3%, of 8 endings of 5 low-index faces that aren't polar, each in its smallest cell, at chemical potentials midway between those of the film's equilibria with its two neighbouring solids. In rev-vdW-DF2's tests of this slab with Cl, CO and an adatom, a finer k-mesh than the energies' moved an energy of adsorption by up to 0.04 eV (2.2%), a wider cell (where the site was the same) by 0.02 eV (1.0%), and more held layers by 0.08 eV (4.1%), where the percentages are of those energies' mean size.", "method": "Plane-wave PAW DFT. rev-vdW-DF2 made the structures and vibrations, from starts that learned potentials proposed, and r²SCAN+rVV10, optB88-vdW and RPBE are single points on those structures. optB88-vdW is close kin to rev-vdW-DF2, so their agreement shows little, and RPBE has no dispersion, so it binds large fragments too weakly. A star marks what is adsorbed. Each fragment is alone in its cell on a clean face, where a film that grows is crowded and rough. Energies are electronic, with no zero-point energy unless they say so. The slab is Al32Ir32, with its lowest 32 atoms held, in a cell of 1.02 nm² by 22.5 Å, with a dipole correction. Its k-mesh is 2×2 shifted for structures and 3×3 for energies, which are extrapolated from a Gaussian smearing of 0.2 eV. Each energy had a search for lower electronic states. rev-vdW-DF2's also tested for a magnet, and the other methods have spin only where it found one. Free molecules and solids were relaxed in rev-vdW-DF2 too, in cells and meshes of their own, and each method has one cutoff for them and the slab. Atoms count as bonded within 1.22 times the sum of their covalent radii plus 0.1 Å, and hollows of different stacking aren't told apart. Wavenumbers are with the slab held still, so by the reduced mass the stretch of a bond to one of its atoms is too low, by up to about half where that atom is much the lighter.", "search": "The learned potential PET-MAD relaxed 112 starts, which were made by docking it at random sites. It then tried 64 changes to the lowest. Another learned potential relaxed 144 more starts. DFT relaxed 3 of the proposed structures.", "known_errors": ["Against 9 binding energies of H, O and small molecules on Ru, Rh and Ir, derived from measurements, the mean absolute error was 0.33 eV (29% of the mean size) in rev-vdW-DF2, 0.49 (43%) in r²SCAN+rVV10, 0.33 (29%) in optB88-vdW and 0.29 (25%) in RPBE. In rev-vdW-DF2, all of them were too strong. RPBE's error is mostly that of NH₃ and two alkanes, which it binds too weakly or not at all. In rev-vdW-DF2, 7 differences between them of over 0.2 eV (0.61 on average) were 25% off, and 100% had the right sign. So rev-vdW-DF2 missed our pass mark (0.2 eV and 25%, with differences under 50% off and 85% right in sign). Trends between faces are barely tested. No measured case had a halogen, a precursor or a large ligand, or was on Mo or a compound.", "A random 75 early fragments were searched again, about three times as hard and from another seed. In rev-vdW-DF2 that found a state over 0.1 eV lower (3% of a mean formation energy) in 6 of them, by at most 0.8 eV. The larger ones among them had had about 50 to 65 starts on PET-MAD, where later ones have 112."], "formation_energy_eV": {"reaction": "3 CH4(g) + NH3(g) → CH3N(CH2)CH3* + 3.5 H2(g)", "rev-vdW-DF2": 1.83, "r²SCAN+rVV10": 2.06, "optB88-vdW": 1.79, "RPBE": 3.39, "range": "1.60 eV, 71% of their mean size (0.27 eV without RPBE)", "signs": "agree"}, "in_rev-vdW-DF2": {"bonded": "C to 1 Ir; N to 1 Al", "bonds_to_the_slab_Å": {"C1–Ir(s)": [2.16], "N4–Al(s)": [2.07]}, "own_bonds_Å": {"C1–N4": 1.52, "N4–C5": 1.48, "N4–C9": 1.48}, "bader_charge_e": -0.33, "bader_charges_e": {"C1": 0.08, "N4": -1.12, "C5": 0.29, "C9": 0.28}, "work_function_eV": {"clean": 5.22, "with_it": 4.22}, "d_band_centre_of_the_bonded_atoms_when_clean_eV": -1.69, "largest_move_of_a_slab_atom_Å": 0.24, "poses_and_their_eV_above_it_on_the_structures_mesh": [["C to 1 Ir; N to 1 Al", 0.0], ["C to 1 Ir; N to 1 Ir", 0.29]], "structure_Å": "C1 0.00 0.00 1.95; H2 -0.90 0.27 2.53; H3 0.83 0.60 2.35; N4 0.31 -1.46 2.22; C5 1.53 -1.63 3.04; H6 1.73 -2.70 3.16; H7 2.38 -1.17 2.52; H8 1.39 -1.16 4.03; C9 -0.83 -2.12 2.90; H10 -0.63 -3.20 2.98; H11 -0.96 -1.69 3.91; H12 -1.75 -1.97 2.31; Ir(s) -0.43 0.45 -0.11; Al(s) 0.47 -2.03 0.24"}, "run_times": ["a search for a fragment's poses with the learned potential PET-MAD (76 atoms): 318 s on 16 vCPUs (AMD EPYC).", "relaxations with a learned potential, and not DFT (76 atoms): 18 s on one shared H100.", "rev-vdW-DF2 relaxation of a slab, 4 runs (64 to 76 atoms): 18 to 137 s each on 16 vCPUs (AMD EPYC).", "rev-vdW-DF2 single point on a slab, with a search for lower electronic states, 3 runs (64 to 76 atoms): 18 to 807 s each on 16 vCPUs (AMD EPYC, Intel Xeon).", "r²SCAN+rVV10 single point on a slab, with a search for lower electronic states, 2 runs (64 to 76 atoms): 67 to 264 s each on 16 vCPUs (AMD EPYC, Intel Xeon).", "optB88-vdW single point on a slab, with a search for lower electronic states, 2 runs (64 to 76 atoms): 24 to 110 s each on 16 vCPUs (AMD EPYC, Intel Xeon).", "RPBE single point on a slab, with a search for lower electronic states, 2 runs (64 to 76 atoms): 18 to 23 s each on 16 vCPUs (AMD EPYC).", "rev-vdW-DF2 force constants of an adsorbate by finite differences in the DFT code, 2 runs (76 atoms): 363 to 946 s each on 16 vCPUs (AMD EPYC, Intel Xeon)."]}